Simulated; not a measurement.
{"formula": "La2MgPt3P4", "space_group": "P-4m2", "property": "relaxed structure and formation energy", "method": {"name": "r²SCAN", "program": "our DFT code", "known_error": "On compounds other than oxides and halides in our tests, it missed measured formation enthalpies by 0.06 eV per atom and volumes by 1.6% on average. Its competing phases and elements may have used any of our builds. Put on one zero, their energies agreed within 0.13 meV per atom in nine of ten, but about one magnetic run in fifty ended in another state."}, "notes": ["A learned potential took the relaxation's first steps, and DFT finished it. No distortion of lower symmetry was looked for, except any that an order of spins or orbitals brings, so the crystal may be unstable against one.", "The values with spin–orbit coupling rest on a further run, with no atom moved. All the others leave it out. In our tests on six compounds, our DFT code and VASP differed by 0.01 eV per atom on average in the coupling's effect on the formation energy.", "The hull is built from a list of measured and predicted phases of these elements, in the same method. Most of those were relaxed by a learned potential and then loosely by DFT, which in a few left the potential's cell as it was.", "In our tests the cohesive energies of 22 transition metals missed by 0.4 eV per atom on average, and a compound carries its elements' errors in proportion.", "The states at the Fermi level are averaged over about 0.1 eV.", "A label such as Pt1 counts that element's sites, in the structure's order.", "Our list of phases has no other structure of this formula, so none was compared."], "values": {"formation_energy_eV_per_atom": -1.136, "energy_above_hull_meV_per_atom": 123, "cohesive_energy_eV_per_atom": 5.15, "band_gap_eV": 0.0, "states_at_fermi_level_per_eV_per_atom": 0.29, "unenhanced_sommerfeld_coefficient_mJ_per_K2_per_mol_of_atoms": 0.69, "density_g_per_cm3": 9.06, "volume_Å3_per_atom": 18.53, "magnetic_order": "none", "formation_energy_with_spin_orbit_eV_per_atom": -1.125, "band_gap_with_spin_orbit_eV": 0.0, "states_at_fermi_level_with_spin_orbit_per_eV_per_atom": 0.27, "dimensions_of_bonding": 3, "is_polar": false, "nearest_neighbours_Å": {"Pt–P": 2.41, "Mg–P": 2.58, "La–P": 3.19}, "neighbours": {"La": "8 P (4 at 3.19 and 4 at 3.29 Å), 7 Pt (4 at 3.33 and 3 at 3.38 Å) and 2 Mg at 3.38 Å [1 more P at 3.98 Å]", "Mg": "4 P at 2.58 Å, 4 Pt at 3.07 Å and 4 La at 3.38 Å [MgP₄ tetrahedron, angles 107 to 115°]", "Pt1": "4 P at 2.58 Å, 4 Mg at 3.07 Å and 4 La at 3.38 Å [PtP₄ tetrahedron, angles 107 to 115°]", "Pt2": "5 P (4 at 2.41 and 1 at 2.49 Å) and 5 La (4 at 3.33 and 1 at 3.38 Å) [distorted PtP₅ square pyramid]", "P1 and P2": "4 Pt at 2.41 Å and 4 La at 3.19 Å", "P3": "3 Pt (1 at 2.49 and 2 at 2.58 Å), 2 Mg at 2.58 Å and 4 La at 3.29 Å"}, "shortest_distances_of_other_pairs_Å": {"Pt–Pt": 3.71}, "lowest_mixture_of_other_formulas": [{"formula": "LaPtP", "space_group": "P6_3/mmc", "share_of_atoms": 0.6, "formation_energy_eV_per_atom": -1.553, "structure_is_from": "the Materials Project"}, {"formula": "PtP2", "space_group": "Pa-3", "share_of_atoms": 0.225, "formation_energy_eV_per_atom": -0.794, "structure_is_from": "the Materials Project"}, {"formula": "Mg3P2", "space_group": "Ia-3", "share_of_atoms": 0.125, "formation_energy_eV_per_atom": -0.824, "structure_is_from": "the Materials Project"}, {"formula": "MgPt", "space_group": "P4/mmm", "share_of_atoms": 0.05, "formation_energy_eV_per_atom": -0.912, "structure_is_by_analogy": true}], "energy_above_that_mixture_meV_per_atom": 123}, "structure": {"cell": {"a": 4.338, "c": 9.848}, "sites": [["La", "2g", 0, 0.5, 0.2629], ["Mg", "1a", 0, 0, 0], ["Pt", "1b", 0.5, 0.5, 0], ["Pt", "2g", 0, 0.5, 0.6064], ["P", "1c", 0.5, 0.5, 0.5], ["P", "1d", 0, 0, 0.5], ["P", "2g", 0, 0.5, 0.859]], "relaxed_in": "r²SCAN", "before_relaxation": {"source": "a calculated one from the Alexandria database", "space_group": "P-4m2", "cell": {"a": 4.342, "c": 9.9}, "sites": [["La", "2g", 0, 0.5, 0.2623], ["Mg", "1a", 0, 0, 0], ["Pt", "1b", 0.5, 0.5, 0], ["Pt", "2g", 0, 0.5, 0.6085], ["P", "1c", 0.5, 0.5, 0.5], ["P", "1d", 0, 0, 0.5], ["P", "2g", 0, 0.5, 0.8582]]}}, "notes_on_the_results": {"notes": ["Through its 8 P, La shares faces with 4 La and 5 Pt, edges with 4 La, 2 Mg and 2 Pt, and corners with 4 La, 4 Mg and 8 Pt. Through its 4 P, Mg shares edges with 4 La and 4 Pt, and corners with 8 La, 4 Mg (Mg–P–Mg 115°) and 4 Pt. Through its 4 P, Pt1 shares edges with 4 La and 4 Mg, and corners with 8 La and 8 Pt (Pt–P–Pt 115 to 123°). Through its 5 P, Pt2 shares faces with 5 La, edges with 4 Pt, and corners with 4 La, 2 Mg and 6 Pt (Pt–P–Pt 123 to 128°).", "The formation energy is relative to double hcp La, hcp Mg, fcc Pt and black P (measured enthalpies usually start from red P or else from white P, which lies higher).", "No lower state came from starting with parallel spins.", "It has no gap, as the valence and conduction bands overlap, by at least 0.35 eV.", "With spin–orbit coupling it has no gap, as the valence and conduction bands overlap by at least 0.31 eV. Without it there is none, as they overlap by at least 0.35 eV. The two overlaps come from different k-points, so a change in them needn't all be the coupling's."]}, "run_times": {"relaxation_and_ground_state": ["The learned potential PET-MAD, first guess at the structure, which DFT may not use (10 atoms): 11 s on 4 vCPUs (Intel Xeon).", "Our DFT code, r²SCAN single point, 5 runs (10 atoms): from 13 s (64 k-points, spin-polarised) to 42 s (486 k-points) on 4 vCPUs, summing to 2.2 min.", "Our DFT code, r²SCAN relaxation (10 atoms, 196 k-points, 6 steps): 50 s on 4 vCPUs (Intel Xeon).", "Our DFT code, r²SCAN single point with band energies, 2 runs (10 atoms, 256 k-points): 13 s (bands at 380 k-points) and 20 s (bands at 126 k-points) on 16 vCPUs.", "Our DFT code, r²SCAN single point with band energies, 2 runs (10 atoms, 256 k-points): 30 s (bands at 24 k-points) and 37 s (bands at 38 k-points) on 4 vCPUs (Intel Xeon).", "Our DFT code, r²SCAN single point with density of states (10 atoms, 147 k-points, 1,176-point k-mesh for the density of states): 35 s on 4 vCPUs (Intel Xeon).", "Our DFT code, r²SCAN+SOC single point with density of states (10 atoms, 147 k-points, 1,176-point k-mesh for the density of states): 33 s on 16 vCPUs (AMD EPYC).", "Our DFT code, r²SCAN+SOC single point with band energies (10 atoms, 147 k-points, bands at 13 k-points): 12 s on 16 vCPUs (AMD EPYC).", "Together these used 41 vCPU-minutes."]}}